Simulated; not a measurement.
{"material": "amorphous Si₇₆Al₁₇Zr₇ oxynitride with 73% N", "family": "silicate glasses and oxynitrides", "design": {"base": "Si", "second": "Al", "second_percent": 17, "third": "Zr", "third_percent": 7, "fourth": null, "fourth_percent": 0, "nitrogen": 73}, "nominal_atomic_percent": {"Al": 7.07, "N": 42.62, "O": 15.76, "Si": 31.63, "Zr": 2.91}, "method": "One cell of this glass, which learned potentials quenched from the melt and DFT then relaxed. One cell's values scatter about the glass's. Springs kept the hot anions from pairing. So fast a quench leaves more disorder than a real glass has, and the composition may really crystallise or unmix. VASP then calculated the cells in r²SCAN+rVV10 at one k-point, without spin. A cell counts as relaxed if no force is over 0.15 eV/Å. A learned potential proposes how the ions follow a strain or a field, and directions in which it slides are pinned. That can leave one cell's modulus a fifth too high. The moduli are Voigt's averages, an upper bound. Neighbours are counted within 1.32 times the cation's usual distance to its three nearest anions, and their means are over the cations. The mean bond length averages each kind of bond's median. The formation energy is from the elements' crystals and molecules, whose runs had their own cutoff and k-meshes, with no correction. The electrons' responses are plain r²SCAN's. The spectrum is of independent electrons on a finer mesh, with the empty bands raised by HSE06's shift. Tauc's line is fitted where α is 30,000 to 200,000 per cm, and no gap is given where it ends well below the cells' lowest transitions. The index is at 633 nm, from ε∞ in a finite field, with that spectrum's dispersion.", "check_against_measurements": {"summary": "Against measurements on dense films and bulk glasses of oxides and oxynitrides, this method's mean error, and its root-mean-square error in a change, were: density 1% low and 5% (45 cases); Young's modulus 18% low and 21% (29 cases); index 1% high and 3% (34 cases); dielectric constant κ 3% low and 37% (76 cases); Tauc gap 13% low and 23% (31 cases, and 1 with no value). Over amorphous materials of all sorts, they were 1% high and 2% for 50 bond lengths, and 1% high and 13% for 53 coordination numbers. No formation energy or thermal conductivity was compared.", "properties": {"density": {"bar": "met", "least_change_taken_as_resolved": "12%"}, "Young's modulus": {"bar": "missed, with an error in a change of 21% (23% among films), against a bar of 11% and 64% for predicting no change", "least_change_taken_as_resolved": "26%"}, "refractive index": {"bar": "missed, with an error in a change of 4.1% among films, against a bar of 3.5% and 19% for predicting no change", "least_change_taken_as_resolved": "7%"}, "dielectric constant κ": {"bar": "missed, with an error in a change of 37% (45% among films), against a bar of 15% and 90% for predicting no change", "least_change_taken_as_resolved": "45%"}, "Tauc gap": {"bar": "missed, with an error in a change of 23%, against a bar of 9% and 39% for predicting no change", "least_change_taken_as_resolved": "26%"}, "mean bond length": {"bar": "missed, with an error in a change of 2.7% among films, against a bar of 2% and 22% for predicting no change", "least_change_taken_as_resolved": "4%"}, "mean coordination number": {"bar": "missed, with an error in a change of 13% (15% among films), against a bar of 10% and 69% for predicting no change", "least_change_taken_as_resolved": "17%"}}}, "atoms_in_the_cell": {"Al": 7, "N": 43, "O": 16, "Si": 32, "Zr": 3}, "density_g_per_cm3": 3.179, "youngs_modulus_gpa": 199.541, "mean_coordination": 4.095, "mean_bond_length_angstrom": 1.785, "formation_energy_ev_per_atom": -1.59, "static_dielectric_constant": 9.092, "refractive_index": 2.011, "tauc_gap_ev": 3.207, "bulk_modulus_gpa": 140.385, "shear_modulus_gpa": 78.989, "electronic_dielectric_constant": 3.882, "hse06_gap_between_levels_at_gamma_ev": 2.376, "failures": [], "structure_from_the_learned_potential": {"cubic_cell_side_angstrom": 10.513, "positions_angstrom": {"Al": [[9.914, 2.353, 8.905], [7.708, 6.31, 8.44], [8.806, 3.972, 4.841], [0.977, 7.937, 0.343], [3.409, 5.836, 0.88], [2.844, 8.467, 4.222], [5.316, 4.012, 3.18]], "N": [[6.311, 8.694, 1.074], [0.539, 5.584, 3.508], [7.696, 5.981, 10.261], [10.284, 7.668, 5.468], [10.4, 2.311, 7.101], [1.522, 3.194, 2.671], [10.007, 4.41, 1.031], [8.522, 1.019, 5.431], [5.917, 3.727, 10.179], [4.897, 4.611, 7.209], [10.478, 0.788, 9.773], [1.086, 1.173, 4.915], [9.71, 3.004, 3.571], [2.678, 6.825, 4.984], [10.269, 10.056, 7.074], [6.58, 5.063, 2.218], [0.243, 4.011, 8.811], [2.229, 4.569, 0.248], [6.369, 2.053, 7.582], [3.437, 2.011, 0.823], [4.333, 1.686, 9.13], [10.332, 9.085, 1.203], [0.345, 0.718, 2.279], [8.455, 5.679, 4.255], [6.37, 6.329, 6.208], [6.615, 7.558, 3.61], [2.229, 4.518, 6.451], [7.514, 4.563, 7.914], [0.847, 8.647, 9.17], [0.001, 6.434, 10.164], [8.703, 6.962, 1.858], [3.602, 1.904, 6.492], [3.759, 4.591, 2.278], [4.157, 8.848, 2.871], [10.046, 4.8, 5.98], [3.675, 7.326, 7.367], [9.016, 7.564, 8.021], [3.679, 9.804, 0.088], [7.095, 3.489, 5.362], [2.528, 7.434, 1.102], [4.801, 9.994, 7.761], [8.181, 2.232, 9.524], [7.77, 8.901, 5.794]], "O": [[4.231, 3.918, 4.74], [8.474, 0.242, 0.938], [1.418, 9.007, 3.437], [5.922, 1.017, 5.37], [1.137, 6.481, 7.652], [2.145, 0.439, 8.672], [5.686, 2.302, 2.969], [2.928, 9.694, 5.749], [6.103, 1.187, 0.493], [3.731, 0.851, 3.986], [6.481, 10.224, 3.484], [6.013, 7.18, 8.537], [9.144, 9.637, 3.58], [4.97, 6.211, 0.214], [5.14, 8.55, 5.472], [7.233, 9.951, 9.427]], "Si": [[9.136, 5.834, 0.656], [10.153, 0.288, 0.799], [0.467, 3.963, 7.08], [0.54, 1.959, 3.419], [4.832, 1.221, 7.608], [3.742, 3.67, 6.324], [4.124, 8.915, 6.693], [7.985, 10.106, 4.604], [0.092, 9.604, 2.852], [7.123, 1.925, 6.028], [0.078, 7.263, 8.594], [2.354, 6.364, 6.591], [10.01, 6.152, 4.863], [10.21, 0.995, 6.116], [0.654, 10.209, 8.606], [0.027, 4.2, 2.653], [5.076, 6.346, 7.408], [6.984, 3.226, 8.82], [3.426, 8.784, 1.374], [5.35, 1.044, 3.856], [7.513, 0.874, 10.261], [5.0, 2.327, 0.031], [9.366, 8.512, 6.538], [5.855, 8.747, 2.692], [7.586, 6.258, 2.978], [6.574, 4.63, 6.503], [0.664, 4.748, 10.229], [2.713, 3.425, 1.449], [3.137, 0.812, 9.935], [2.762, 0.882, 5.335], [6.267, 5.241, 0.511], [6.585, 7.743, 5.304]], "Zr": [[2.456, 5.04, 3.994], [5.439, 8.977, 9.588], [8.263, 8.47, 0.544]]}}, "structure_relaxed_by_dft": {"cubic_cell_side_angstrom": 10.505, "positions_angstrom": {"Al": [[9.911, 2.338, 8.892], [7.704, 6.315, 8.438], [8.795, 3.974, 4.835], [0.976, 7.923, 0.331], [3.394, 5.837, 0.879], [2.835, 8.466, 4.222], [5.328, 3.995, 3.173]], "N": [[6.285, 8.699, 1.08], [0.547, 5.579, 3.521], [7.68, 6.015, 10.266], [10.315, 7.658, 5.489], [10.396, 2.306, 7.093], [1.521, 3.189, 2.672], [9.991, 4.408, 1.034], [8.515, 1.012, 5.427], [5.921, 3.732, 10.175], [4.879, 4.617, 7.182], [10.461, 0.768, 9.752], [1.083, 1.162, 4.907], [9.703, 3.001, 3.581], [2.695, 6.816, 4.971], [10.262, 10.045, 7.067], [6.573, 5.066, 2.212], [0.252, 3.992, 8.804], [2.21, 4.573, 0.265], [6.371, 2.058, 7.581], [3.434, 2.013, 0.821], [4.316, 1.709, 9.115], [10.328, 9.073, 1.187], [0.34, 0.719, 2.271], [8.451, 5.688, 4.255], [6.36, 6.327, 6.201], [6.595, 7.55, 3.61], [2.212, 4.515, 6.401], [7.505, 4.566, 7.921], [0.872, 8.628, 9.148], [10.496, 6.425, 10.148], [8.704, 6.962, 1.871], [3.589, 1.904, 6.482], [3.776, 4.578, 2.264], [4.143, 8.841, 2.886], [10.009, 4.796, 5.987], [3.661, 7.324, 7.36], [9.013, 7.559, 8.013], [3.665, 9.79, 0.086], [7.096, 3.487, 5.359], [2.518, 7.427, 1.121], [4.802, 9.993, 7.769], [8.186, 2.226, 9.524], [7.781, 8.886, 5.785]], "O": [[4.241, 3.905, 4.722], [8.463, 0.241, 0.951], [1.42, 9.009, 3.433], [5.909, 1.028, 5.374], [1.151, 6.43, 7.674], [2.143, 0.444, 8.664], [5.689, 2.288, 2.954], [2.917, 9.684, 5.756], [6.094, 1.174, 0.464], [3.73, 0.837, 3.987], [6.477, 10.218, 3.488], [6.012, 7.185, 8.52], [9.136, 9.618, 3.568], [4.952, 6.219, 0.213], [5.147, 8.562, 5.486], [7.252, 9.921, 9.421]], "Si": [[9.121, 5.831, 0.67], [10.143, 0.279, 0.791], [0.463, 3.961, 7.068], [0.536, 1.95, 3.417], [4.827, 1.231, 7.601], [3.731, 3.665, 6.308], [4.12, 8.913, 6.698], [7.987, 10.096, 4.599], [0.092, 9.591, 2.834], [7.125, 1.924, 6.03], [0.085, 7.253, 8.579], [2.343, 6.357, 6.574], [10.006, 6.153, 4.869], [10.204, 0.992, 6.109], [0.663, 10.19, 8.592], [0.024, 4.199, 2.658], [5.062, 6.344, 7.396], [6.995, 3.226, 8.823], [3.419, 8.784, 1.384], [5.348, 1.038, 3.854], [7.516, 0.866, 10.252], [4.994, 2.331, 0.028], [9.368, 8.507, 6.539], [5.833, 8.739, 2.7], [7.574, 6.257, 2.976], [6.57, 4.627, 6.502], [0.65, 4.739, 10.223], [2.714, 3.422, 1.451], [3.144, 0.808, 9.927], [2.756, 0.879, 5.332], [6.256, 5.251, 0.508], [6.587, 7.739, 5.303]], "Zr": [[2.479, 5.055, 3.966], [5.434, 8.966, 9.56], [8.225, 8.47, 0.56]]}}, "run_times": ["melt and quench on the learned potential PET-MAD-S 1.6 (with VASP's single points, to correct its pressure), 6 runs (101 to 103 atoms): 5,178 to 6,531 s each on 4 vCPUs (AMD EPYC).", "r²SCAN+rVV10 relaxation in VASP, 6 runs (101 to 103 atoms): 173 to 356 s each on 16 vCPUs (AMD EPYC).", "r²SCAN response to a field in VASP, 4 runs (101 atoms): 612 to 1,602 s each on 16 vCPUs (AMD EPYC, Intel Xeon).", "r²SCAN+rVV10 force constants in VASP, 4 runs (101 atoms): 291 to 607 s each on 16 vCPUs (AMD EPYC).", "r²SCAN+rVV10 elastic constants in VASP, 6 runs (101 to 103 atoms): 608 to 950 s each on 16 vCPUs (AMD EPYC, Intel Xeon).", "HSE06 levels in VASP, 4 runs (101 atoms): 140 to 213 s each on 16 vCPUs (AMD EPYC).", "r²SCAN optical spectrum in VASP, 4 runs (101 atoms): 253 to 866 s each on 16 vCPUs (AMD EPYC)."]}